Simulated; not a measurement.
{"formula": "Zr3ZnC", "space_group": "Cmcm", "property": "orbital make-up of the electronic states", "method": {"name": "r²SCAN, with Löwdin's projections of the states", "program": "our DFT code", "known_error": "In our tests on 61 crystals, our DFT code and VASP agreed within 0.05 eV on a centre and 1 point on a share nine times in ten, but another choice of orbitals often changes a share by 10 to 60% of itself, and typically moves a centre by 0.1 eV, or by 0.3 for an early metal's d and 0.7 for a metal's p."}, "notes": ["Our DFT code projects the states on free atoms' orbitals, made orthogonal by Löwdin's method, and our own script averages over energy, so counts and shares are approximate.", "A shell's centre is the mean energy of the middle 80% of its filled states, over all its element's atoms, and its marks are the means around their 10% and 90% points. Its count includes its share of the bonds, so a formally empty shell has one too.", "In our tests against measurement (in arXiv:1505.05245 and arXiv:2007.11150), r²SCAN put the d states of Zn and Cd 1.6 to 3.2 eV too high.", "Energies are from the Fermi level, and states are counted down to −17 eV. A shell may have gaps between its marks, so its centre is a mean and needn't be a level. Weight in a distant band can pull a mark far out, and the centre too.", "Densities of states are of both spins, and are converged to about 5%, except beside narrow peaks and in dips. Those at the Fermi level are averaged over about 0.1 eV, so beside a steep edge they take in its tail.", "The rest of the states lies in shells that aren't named, such as most elements' outer s, or in no orbital, as between the atoms. Most metals' empty p shells aren't projected on, so their neighbours' counts and shares take in part of that weight."], "structure": {"cell": {"a": 3.385, "b": 11.599, "c": 9.041}, "sites": [["Zr", "4c", 0, 0.0505, 0.25], ["Zr", "8f", 0, 0.3725, 0.0496], ["Zn", "4c", 0, 0.7465, 0.25], ["C", "4a", 0, 0, 0]], "relaxed_in": "r²SCAN", "starting_structure": "a calculated one, made by putting other elements into a structure from the Materials Project or the Crystallography Open Database and relaxing it with the learned potential PET-OMat"}, "values": {"filled_shells": {"Zr 4d": {"electrons_per_atom": 3.1, "centre_eV": -1.83, "lower_mark_eV": -5.5, "upper_mark_eV": -0.4}, "Zn 3d": {"electrons_per_atom": 9.9, "centre_eV": -7.06, "lower_mark_eV": -7.1, "upper_mark_eV": -7.0}, "C 2p": {"electrons_per_atom": 3.3, "centre_eV": -3.04, "lower_mark_eV": -4.2, "upper_mark_eV": -1.6}}, "states_at_the_fermi_level_per_eV_per_atom": 0.62, "mean_states_per_eV_per_atom_in_ranges_from_the_fermi_level": {"−1.5 to 0 eV": 0.87, "−0.3 to 0 eV": 0.64, "0 to 0.3 eV": 0.67, "0 to 1.5 eV": 0.56}, "shares_at_the_fermi_level_percent": {"Zr 4d": 82, "C 2p": 2, "Zn 3d": 1, "the rest": 15}, "states_at_the_fermi_level_per_eV_per_atom_of_its_element": {"Zr 4d": 0.86, "Zn 3d": 0.023, "C 2p": 0.07}}, "ground_state": {"method": "r²SCAN", "program": "our DFT code", "energy_above_hull_meV_per_atom": 0, "magnetic_order": "none"}, "notes_on_the_results": {"notes": ["Within 1.5 eV of the Fermi level the density of states, per eV and atom and averaged over about 0.1 eV, is highest (1.17) at −1.15 eV. It stays above half of that from −1.68 to +0.47 eV, which reaches beyond those 1.5 eV. Within 1.5 eV of the Fermi level it is lowest (0.42) at +1.00 eV."]}, "run_times": {"this_property": ["Our DFT code, r²SCAN single point with density of states (10 atoms, 484 k-points, 3,200-point k-mesh for the density of states): 45 s on 16 vCPUs (AMD EPYC)."]}}